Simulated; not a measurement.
{"formula": "Sr6HoSc(BO3)6", "space_group": "R-3", "property": "band gap", "method": {"name": "HSE06, without phonons or spin–orbit coupling", "program": "our DFT code"}, "notes": ["HSE06's band edges were sought on its k-mesh, at points where the ground state's bands lie at or near their edges, and where its own levels pointed to a narrower gap. So a place that symmetry doesn't fix is usually taken from those bands, and is only rough.", "Real 4f levels can lie within the gap, and absorb light below it.", "Coordinates of k are in the reciprocal axes of the conventional cell.", "The remaining notes are on the crystal's structure and ground state.", "Ho is calculated as trivalent, with its 4f electrons held in the core, so their moment and levels are left out. Its PAW file is pslibrary's, regenerated with an added f projector that was set by agreement with VASP."], "values": {"band_gap_eV": 6.57, "gap_type": "indirect", "valence_top_at": "near k = (0.67, −0.56, 0.17)", "conduction_bottom_at": "Γ", "least_direct_gap_eV": 6.62, "least_direct_gap_at": "Γ"}, "structure": {"cell": {"a": 12.239, "c": 9.258}, "sites": [["Sr", "18f", 0.0425, 0.4698, 0.3092], ["Ho", "3a", 0, 0, 0], ["Sc", "3b", 0, 0, 0.5], ["B", "18f", 0.0574, 0.1965, 0.2379], ["O", "18f", 0.003, 0.2631, 0.1893], ["O", "18f", 0.0375, 0.8744, 0.1462], ["O", "18f", 0.0499, 0.164, 0.3825]], "relaxed_in": "r²SCAN", "starting_structure": "a calculated one from the Open Quantum Materials Database"}, "ground_state": {"method": "r²SCAN", "program": "our DFT code", "energy_above_hull_meV_per_atom": 0, "band_gap_eV": 5.27, "magnetic_order_without_4f_moments": "none"}, "notes_on_the_results": {"on_the_method": {"known_error": "In our tests on 19 crystals other than halides to which it gave over 6 eV, HSE06 missed the measured gap, mostly an edge of absorption, by 0.65 eV on average, and was usually too narrow."}}, "run_times": {"this_property": ["Our DFT code, HSE06 single point with band energies (32 atoms, 3×3×3 k-mesh, bands at 4 k-points): 3.6 min on 16 vCPUs (AMD EPYC)."]}}